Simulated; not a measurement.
{"formula": "Sr", "space_group": "Fm-3m", "property": "the elastic constants, and the bulk, shear and Young's moduli", "method": {"name": "small strains, starting from the crystal as relaxed in vdW-DF3-opt2", "program": "VASP 6.6.1", "run_in": "vdW-DF3-opt2", "as_run": ["VASP strained the relaxed crystal, in vdW-DF3-opt2."], "in_general": "The cell is strained slightly along each independent direction, its atoms are relaxed, and the elastic constants are read from the stresses, in the ground state's own method and magnetic order. The moduli are Hill's means for a dense polycrystal at 0 K. They say how a perfect crystal gives at first, and nothing of when it yields or breaks. Our DFT code, VASP or ABINIT gives the forces and stresses, and our own scripts fit the constants to them. Outside our DFT code they also relax the atoms, and they correct VASP's stress for its cutoff."}, "notes": ["VASP strained the relaxed crystal, in vdW-DF3-opt2."], "caution": "Some of these results are doubtful; see the notes after them.", "values": {"bulk_modulus_in_GPa": 13, "shear_modulus_in_GPa": 7, "Young's_modulus_in_GPa": 19}, "structure": {"cell": {"a": 5.918}, "sites": [["Sr", "4a", 0, 0, 0]], "relaxed_in": "vdW-DF3-opt2", "starting_structure": "a measured one from the Crystallography Open Database"}, "notes_on_the_results": {"notes": ["Elastic constants in GPa (atoms relaxed under strains of about 2%): C₁₁ = 15.7, C₁₂ = 11.4, C₄₄ = 15.6.", "A polycrystal, by Hill's mean: bulk modulus 12.8 GPa, shear modulus 7.4 GPa, Young's modulus 18.6 GPa, Poisson's ratio 0.26. The crystal is so anisotropic that the mean is only a rough guide, since Reuss's and Voigt's bounds put the shear modulus between 4.5 and 10.3 GPa."]}, "run_times": {"this_calculation": ["The learned potential PET-OMat, finite-difference Hessian to precondition DFT's relaxation, 2 runs (1 atom): 1 s each on 4 vCPUs (Intel Xeon).", "VASP, vdW-DF3-opt2 relaxation in a fixed cell for the elastic constants, 2 runs (1 atom, 20×20×20 k-mesh, 1 step): 55 to 65 s each on 16 vCPUs (Intel Xeon).", "Together these used 32 vCPU-minutes."]}}